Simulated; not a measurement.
{"film": "amorphous InGaZnO₄", "defect": "one H in an oxygen vacancy", "series": "Single H atoms in oxygen vacancies in amorphous InGaZnO₄, from site to site", "method": "Plane-wave PAW DFT in our DFT code, at the one k-point (¼, ¼, ¼) and at the film's own fixed lattice. r²SCAN found the structures, with the middle of a smooth cutoff at 330 eV in the searches and then at 540 eV. HSE06, DD-PBE0 and HISS are single points at those structures, at 510 eV. DD-PBE0 has 1/ε∞ = 0.276 of exact exchange, by the film's calculated ε∞, and HISS is a double range-separated hybrid. An even number of electrons was relaxed without spin, and then tested for a lower magnetic state in r²SCAN, but in the hybrids only at saddles with a narrow gap. \"HSE06, relaxed\" is no single point, but has each structure converged again in HSE06. At each charge DFT relaxed starting structures about the site, and for a full shell that stayed there a learned potential proposed more. The lowest form at the site was taken, which needn't be the lowest in the cell. Where hops were searched, it then settled, step by step, into any lower minimum that it reaches with its electrons kept, either over less than 0.2 eV or, if that minimum is no hop away, by a way no higher than its lowest hop. Values are for the settled form unless they say otherwise. Only forms with the H on metal were searched, and a hydroxyl beside trapped electrons may lie lower. Further electrons count as the defect's if a metal within 4.2 Å of the H has a good share of them, so their trap may be a new bond beside it. Some starts at −1 moved metals or an O by 1 to 3 Å to make room for one, and how fast such a form arises is unknown. The learned potential followed up only the first round of those starts, and only where that gave a new or lower form. A formation energy has the Fermi level at the conduction edge, counts O from ½O₂ and H from ½H₂ at rest, and has Kumagai and Oba's correction for a charge's images. A level (q/q′) is the Fermi level at which those charges tie. Levels are counted from the same method's conduction edge in the perfect cell, with its atoms at rest, so a negative one is in the gap and a positive one in the band. That edge is at Γ, from a 2×2×2 mesh. Electrons that spread over more than a quarter of the atoms are the band's, and give no value. Atoms' shares and charges, lengths and harmonic wavenumbers are r²SCAN's. A free energy adds the ideal gas and three modes for each atom that comes or goes, and no other change in the film's vibrations or edges. To see whether the glass itself had relaxed, each full shell's form was undone, with any missing O put back in the best of up to 25 holes. A form one hop away wasn't, and may include such a gain. It's the end of one of the lowest few hops, and others may end lower. In, Ga and Zn count as bonded to O within 2.65, 2.35 and 2.5 Å, and to H within 2.45, 2.2 and 2.25. A bond to O is broken or made if it passes that by 0.15 Å on both sides. Coordinates are in Å from the O, the vacant site, the H or the middle of two H.", "film's_making": "The film is modelled by 8 cubic, periodic and stoichiometric cells of 168 atoms, with no surface and no hydrogen of their own. A learned potential cooled each from a melt, at 10 K/ps from 1,900 to 700 K, at no pressure. r²SCAN relaxed the cells to zero pressure, though a cube keeps a shear stress of about 1 GPa, and aged them: it put a vacancy (neutral, and +2) or a proton at each O, or a hydride beside each metal atom, relaxed, undid that and relaxed again, and kept any form that was over 0.04 eV lower with no O–O or metal–metal bond. A wider search can still find lower ones. A sputtered or ALD film isn't made so, and its structure may differ.", "known_errors": "At 34 sites r²SCAN's search was repeated with twice the effort and another seed. Of their 60 forms, 49 kept their energy within 0.05 eV. Seven came out lower, by up to 0.4 eV (about 30% of r²SCAN's gap), and four higher, by up to 0.75. Forms in five compositions were relaxed again in cells eight times as large, in r²SCAN at the lower cutoff and with no new search. Some bare vacancies then gave their electrons to the band, and fell by 0.4 to 1.5 eV (30% of r²SCAN's gap or more), so the small cell can hold forms that a film wouldn't. They were all three neutral ones whose filled level lay within 0.3 eV of the conduction edge, three of 13 from there to 0.7, and seven of nine at +1 within 0.6, but none of 13 deeper forms. With electrons kept at the defect, 39 levels moved by 0.05 eV (root mean square; 4% of that gap), and 81 formation energies by 0.06, but 20 others, in which more than five atoms move over 0.5 Å, by 0.18 (15%). At the same structures, 16 r²SCAN levels differed in VASP by 0.04 eV, and 40 formation energies by 0.07 (root mean squares; 3 and 5% of the gap). From each method's conduction edge, 29 levels lay on average 0.57 eV higher in r²SCAN than in the RPA with G₀W₀'s edge, and 0.40 higher in HSE06 (19 and 14% of G₀W₀'s gap). DD-PBE0's and HISS's differed from the RPA's by 2 and 5% of it (root mean squares), though their gaps are 17% wider. Those tests were made before starts that rearrange the film were added at −1. With about twice the starts, that form's energy then stayed within 0.05 eV at 11 of 16 sites, fell at two, by up to 0.7 eV (about half of r²SCAN's gap), and rose at three, by up to 0.5. In cells eight times as large, 20 forms with two electrons trapped beside one H were relaxed again too. Five of the nine whose filled level lay over r²SCAN's conduction edge or within 0.3 eV of it gave them to the band, but none of 11 deeper ones. With their electrons kept, their levels moved by 0.05 eV (root mean square; 3% of r²SCAN's gap). ", "lab_check": "We found no measured thermodynamic level or formation energy of this defect in an amorphous film, so those and their trends with composition are unchecked. In crystalline ZnO, r²SCAN makes H on an O site a shallow donor, as is observed. Five of hydrogen's harmonic wavenumbers in crystalline ZnO and In₂O₃ were 5.3% from measured ones in r²SCAN (root mean square, with the stretches' anharmonicity taken out), which just misses our bar of 5%. This defect's two were 8% low and 5% high. HSE06's gap of amorphous InGaZnO₄ is 21% under measured ones, and DD-PBE0's and HISS's are 8 to 9% over.", "cell": {"atoms": "In24 Ga24 Zn24 O96", "side_Å": 12.92, "film's_density_g/cm³": 5.84}, "site": "cell 3, site 99 (InZn2), an O that was chosen at random, apart from its cell's others", "that_O_in_the_perfect_film": {"its_metals_(and_how_many_O_each_has)": "Zn at 1.93 Å (4 O), Zn at 2.04 Å (5 O), In at 2.12 Å (5 O)", "Bader_charge_e": -1.29, "electron's_potential_energy_over_the_mean_at_O_eV": 0.63, "atoms_within_3.5_Å_xyz": "O 0.00 0.00 0.00; Zn -1.04 -0.42 -1.57; Zn 0.02 -0.26 2.02; In 1.26 1.70 0.20; Ga 0.63 -2.70 0.05; O 0.84 -2.04 1.74; O -0.61 2.64 0.75; Ga -2.06 2.00 -0.30; O 2.00 0.85 1.96; O -1.56 1.50 -2.00; O -1.74 0.55 2.60; O 1.97 -2.31 -1.16; O -0.17 -1.35 -3.00; O -2.78 -1.29 -1.38; O -1.14 -3.19 -0.32; Zn 2.17 -0.86 -2.48"}, "cell's_gap_eV": {"r²SCAN": 1.26, "HSE06": 2.38, "DD-PBE0": 3.33, "HISS": 3.27, "HSE06, relaxed": 2.4}, "calculated_static_permittivity_in_the_correction": 13.1, "charges": [{"charge": "+1", "starting_structures": "25", "hydrogen_is": "H on metal", "hydrogen": [{"nearest_O_Å": 2.699, "its_metals": "Zn at 1.75 Å (3 O), In at 2.01 Å (4 O)", "Bader_charge_e": -0.46}], "from_the_chosen_site_Å": 0.48, "film's_change": {"furthest_move": "Zn by 0.34 Å"}, "atoms_within_3.5_Å_xyz": "H 0.00 0.00 0.00; Zn -1.17 -0.52 -1.20; In 1.08 1.59 0.60; O -1.73 1.36 -1.57; Zn -0.03 -0.28 2.76; O -0.82 2.40 1.15; O 0.63 -1.95 2.03; O -0.29 -1.50 -2.55; Ga 0.48 -2.91 0.48; Ga -2.32 1.90 0.10; O 1.70 0.73 2.39; Zn 2.03 -1.00 -2.05; O 1.81 -2.43 -0.70; O 1.24 0.63 -2.84; O 2.81 1.45 -0.55; O -2.90 -1.39 -0.93; Zn -0.27 1.97 -2.76", "H's_wavenumbers_cm⁻¹": [1234, 799, 574], "formation_energy_eV": {"r²SCAN": 2.69, "HSE06": 2.71, "DD-PBE0": 3.12, "HISS": 3.23, "HSE06, relaxed": 2.75}, "of_which_the_images'_correction_in_r²SCAN_eV": 0.11, "to_add_for_a_free_energy_eV": {"for its O, against 0.2 bar of O₂": {"100 °C": -0.37}, "for its H, against 0.05 bar of H₂": {"100 °C": 0.28, "250 °C": 0.39}, "note": "Those two gases can't be in equilibrium together. In H₂, water sets a far lower potential for O, which wasn't calculated."}}, {"charge": "0", "starting_structures": "10, of which 6 gave electrons to the conduction band and 1 trapped their charge elsewhere in the film", "hydrogen_is": "H on metal", "hydrogen": [{"nearest_O_Å": 2.633, "its_metals": "Zn at 1.76 Å (3 O), In at 1.96 Å (4 O)", "Bader_charge_e": -0.43}], "trapped_electrons": {"of_the_highest_filled_level": "Ga with 3 O has 30% (and gains 0.49 e), Zn with 3 O has 8% (and gains 0.19 e)", "closest_of_those_metals": "Ga–Zn at 2.81 Å, against 3.26 in the perfect film"}, "from_the_chosen_site_Å": 0.55, "film's_change": {"furthest_move": "O by 2.15 Å", "move_over_0.5_Å": "3 O", "bonds_broken": "2 In–O and 1 Ga–O", "bonds_made": "1 In–O, 1 Ga–O and 1 Zn–O"}, "trapped_electrons'_Kohn–Sham_level_eV": {"r²SCAN": -0.25, "HSE06": -0.79, "DD-PBE0": -1.64, "HISS": -1.35, "HSE06, relaxed": -0.82}, "formation_energy_eV": {"r²SCAN": 4.77, "HSE06": 4.69, "DD-PBE0": 4.75, "HISS": 5.13, "HSE06, relaxed": 4.7}}, {"charge": "−1", "starting_structures": "121, of which 77 gave electrons to the conduction band, 1 went to another place or bonding and 5 trapped their charge elsewhere in the film", "hydrogen_is": "H on metal", "hydrogen": [{"nearest_O_Å": 2.442, "its_metals": "Zn at 1.63 Å (3 O), Ga at 1.77 Å (4 O)", "Bader_charge_e": -0.48}], "trapped_electrons": {"of_the_highest_filled_level": "Ga with 3 O has 17% (and gains 0.60 e), In with 4 O has 16% (and gains 0.56 e)", "closest_of_those_metals": "Ga–In at 2.80 Å, against 3.37 in the perfect film"}, "from_the_chosen_site_Å": 1.04, "film's_change": {"furthest_move": "O by 1.41 Å", "move_over_0.5_Å": "2 O and 1 Zn", "bonds_broken": "1 In–O and 1 Ga–O", "bonds_made": "1 In–O and 1 Ga–O"}, "atoms_within_3.5_Å_xyz": "H 0.00 0.00 0.00; Zn -0.96 0.33 -1.27; Ga 0.67 -1.59 0.39; O 0.94 -0.86 2.08; O 2.14 -1.36 -0.83; O -1.08 -2.42 0.42; O -0.11 -0.48 -2.73; Zn 0.33 0.87 2.72; O -2.65 -0.57 -1.01; O -1.44 2.22 -1.67; Zn 2.37 0.10 -2.07; Ga -1.56 2.74 0.13; In 1.18 2.95 0.67; Ga -2.74 -1.73 0.39", "H's_wavenumbers_cm⁻¹": [1683, 950, 617], "trapped_electrons'_Kohn–Sham_level_eV": {"r²SCAN": -0.69, "HSE06": -1.37, "DD-PBE0": -2.23, "HISS": -1.96, "HSE06, relaxed": -1.37}, "formation_energy_eV": {"r²SCAN": 4.69, "HSE06": 4.28, "DD-PBE0": 3.9, "HISS": 4.24, "HSE06, relaxed": 4.26}, "of_which_the_images'_correction_in_r²SCAN_eV": 0.09, "to_add_for_a_free_energy_eV": {"for its O, against 0.2 bar of O₂": {"100 °C": -0.37}, "for its H, against 0.05 bar of H₂": {"100 °C": 0.32}, "note": "Those two gases can't be in equilibrium together. In H₂, water sets a far lower potential for O, which wasn't calculated."}}], "level_(+1/−1)_from_the_conduction_edge_eV": {"r²SCAN": 1.0, "HSE06": 0.78, "DD-PBE0": 0.39, "HISS": 0.5, "HSE06, relaxed": 0.75}, "stable_charge_at_the_conduction_edge,_before_any_hop": {"r²SCAN": "+1", "HSE06": "+1", "DD-PBE0": "+1", "HISS": "+1", "HSE06, relaxed": "+1"}, "those_methods_agree_on_it": true, "formation_energy_of_this_site's_vacancy_with_no_H,_before_any_settling_elsewhere,_by_charge_eV": {"+2": {"r²SCAN": 2.36, "HSE06": 2.43, "DD-PBE0": 3.26, "HISS": 3.32, "HSE06, relaxed": 2.52}, "0": {"r²SCAN": 3.46, "HSE06": 3.25, "DD-PBE0": 3.32, "HISS": 3.7, "HSE06, relaxed": 3.26}}, "energy_of_filling_it_from_H₂,_for_each_H,_with_electrons_at_the_conduction_edge_eV": {"from charge 0 to +1": {"r²SCAN": -0.77, "HSE06": -0.54, "DD-PBE0": -0.19, "HISS": -0.47, "HSE06, relaxed": -0.51}, "from charge +2 to +1": {"r²SCAN": 0.32, "HSE06": 0.28, "DD-PBE0": -0.14, "HISS": -0.09, "HSE06, relaxed": 0.23}}, "notes": ["At charge 0, in r²SCAN, the highest filled level lies over the conduction edge or within 0.6 eV of it, so in a larger cell the band may take its electrons.", "At charge −1, a start whose charge was trapped further off, and so doesn't count as this defect's, lay 0.7 eV lower in the search."], "note_on_the_runs": "A run of rough relaxations has up to four, with the time of all and the steps of the longest.", "run_times": ["rough r²SCAN relaxations of a search, in our DFT code, 75 runs (168 atoms): 67 to 2,315 s each on 4 vCPUs (AMD EPYC, AMD EPYC 9755, Intel Xeon).", "relaxations with a learned potential, and not DFT, 2 runs (168 atoms): 6 to 9 s each on one shared H100.", "rough r²SCAN relaxations of a search, in our DFT code, 2 runs (168 atoms): 54 to 98 s each on 8 vCPUs (AMD EPYC).", "r²SCAN relaxation and single point, in our DFT code, 7 runs (168 atoms): 181 to 467 s each on 8 vCPUs (AMD EPYC, AMD EPYC 9755).", "single points in HSE06, DD-PBE0, HISS, with the search for lower states, in our DFT code, 3 runs (168 atoms): 43 to 105 s each on one H100.", "HSE06 relaxation and single point, in our DFT code, 3 runs (168 atoms): 23 to 42 s each on one H100.", "single points in HSE06, DD-PBE0, HISS, with the search for lower states, in our DFT code, 2 runs (168 atoms): 38 to 42 s each on one H200.", "HSE06 relaxation and single point, in our DFT code, 2 runs (168 atoms): 21 to 26 s each on one H200.", "r²SCAN force constants by finite differences, in our DFT code, 3 runs (168 atoms): 202 to 299 s each on 8 vCPUs (AMD EPYC, AMD EPYC 9755).", "the molecule O₂ in each method, in our DFT code (2 atoms): 231 s on 8 vCPUs (AMD EPYC).", "the molecule H₂ in each method, in our DFT code (2 atoms): 114 s on 8 vCPUs (AMD EPYC).", "single points in r²SCAN, HSE06, DD-PBE0, HISS, with the search for lower states, in our DFT code (168 atoms): 125 s on one H200.", "single points in HSE06, with the search for lower states, in our DFT code (168 atoms): 37 s on one H200."]}